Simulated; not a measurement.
{"formula": "Mn2FeAlC", "space_group": "P4/mmm", "property": "Bader charges", "method": {"name": "r²SCAN, with Bader's analysis of the density", "program": "our DFT code", "known_error": "In our tests on over 100 crystals, our DFT code's and VASP's mean charges of an element differed by 0.01 e in the median, and by about 0.3 e at most, in perchlorates, where our DFT code's match a calculation with all the electrons."}, "notes": ["Sites are numbered by element in the order of the structure's list, and are given only where an element's atoms differ by 0.05 e or more.", "A range is over the atoms of one site, which the magnetic order or its distortion makes unlike.", "A Bader charge is not an oxidation state: in a salt it's usually smaller, and in an alloy it also counts how the atoms share the space.", "Our own script averages the atoms' charges, and gives any maximum of the density on a bond between two like atoms of a non-metal or metalloid to those atoms.", "Electrons between the atoms, as in an electride, count as an atom's unless the density has a maximum there.", "The remaining notes are on the crystal's structure and ground state.", "r²SCAN puts the magnetic metals Cr, Fe and Co too low in energy beside many of their compounds, so one that has been made can seem unstable, most of all where that element is among its competing phases.", "r²SCAN can give a metal moments that are too large, or that the real one lacks, and can choose the wrong order."], "caution": "The crystal's structure or ground state is in some doubt; see the notes after the results.", "structure": {"cell": {"a": 3.975, "c": 3.778}, "sites": [["Mn", "2e", 0, 0.5, 0.5], ["Fe", "1a", 0, 0, 0], ["Al", "1c", 0.5, 0.5, 0], ["C", "1b", 0, 0, 0.5]], "relaxed_in": "r²SCAN", "starting_structure": "a calculated one from the Open Quantum Materials Database"}, "values": {"mean_charges_e": {"Mn": 0.43, "Fe": 0.17, "Al": 0.57, "C": -1.61}, "charges_of_unlike_sites_e": {"C": {"from": -1.63, "to": -1.58}}, "mean_basin_volumes_Å3": {"Mn": 12.2, "Fe": 12.6, "Al": 12.9, "C": 9.8}}, "ground_state": {"method": "r²SCAN", "program": "our DFT code", "energy_above_hull_meV_per_atom": 38, "magnetic_order": "antiferromagnetic"}, "notes_on_the_results": {"notes": ["The remaining notes are on the crystal's structure and ground state.", "In its magnetic order, a distortion strains the crystal by up to 1.0% and shifts atoms by up to 0.07 Å, which is averaged out in the structure that is given."]}, "run_times": {"this_property": ["Our DFT code, r²SCAN single point with Bader charges (20 atoms, 405 k-points, spin-polarised): 57 s on 16 vCPUs (AMD EPYC)."]}}